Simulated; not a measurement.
{"formula": "HfPt5Sb", "space_group": "P4/mmm", "property": "optical response and colour of a metal", "method": {"name": "r²SCAN", "program": "dft", "known_error": "In our tests on 21 metals, its reflectance near 633 nm missed the measured one by 4 percentage points in the median, but by 19 to 28 in copper, TiN and AuAl₂, and in an earlier test by 38 in VN."}, "notes": ["The spectrum is that of independent particles, without local fields or spin–orbit coupling. The free electrons' damping isn't calculated, but taken as 0.1 eV. The transitions between bands are smeared by 0.1 eV, and their lifetimes, which would smooth peaks and dips, are left out.", "A reflectance is a flat surface's at normal incidence, and the colour is that of its mirror reflection in daylight. They and ε are means over polarisations. The film is free-standing and has that mean ε, and the sunlight is AM1.5G. The sphere is far smaller than the wavelength, and a value for a range is a mean over photon energy.", "The lowest plasmon is taken as the first energy at which ε₁ rises through zero with an ε₂ under 2, or under 5 if that zero is sharp. The strongest peak of energy loss can lie far higher. Over 8 eV ε₁ often grazes zero, so the plasmon can be many eV wide, and another zero could have counted. Its energy hasn't been tested against measurement."], "values": {"unscreened_plasma_energy_of_free_electrons_eV": 3.26, "polarisation_of_plasmon_and_onset": "none, as they are those of the mean ε", "lowest_plasmon_eV": 21.71, "interband_onset_eV": null, "reflectance_percent": {"450 nm": 67, "550 nm": 61, "633 nm": 53, "650 nm": 53}, "permittivity_at_633_nm": {"ε1": 16, "ε2": 28}, "interband_ε2": {"0.5 eV": 71, "0.75 eV": 46, "1 eV": 29, "1.25 eV": 24, "1.5 eV": 27, "2 eV": 29, "3 eV": 17, "5 eV": 9.6}, "colour_CIELAB": {"L*": 82, "a*": -3, "b*": -6, "C*": 6}, "sunlight_absorbed_by_an_opaque_piece_percent": 42, "daylight_through_a_10_nm_film_percent": 11, "width_of_hyperbolic_range_eV": 0.0, "absorption_of_a_small_sphere_in_water_um2_per_um3": {"400 to 700 nm": 8.5, "700 to 1350 nm": 4.2}, "mean_interband_ε2_from_800_to_2500_nm": 37}, "structure": {"cell": {"a": 4.014, "c": 7.65}, "sites": [["Hf", "1a", 0, 0, 0], ["Pt", "1c", 0.5, 0.5, 0], ["Pt", "4i", 0, 0.5, 0.2591], ["Sb", "1d", 0.5, 0.5, 0.5]], "relaxed_in": "r²SCAN", "starting_structure": "a guess, made by putting other elements into another crystal's structure, and relaxing or resizing it with learned potentials"}, "ground_state": {"method": "r²SCAN", "program": "dft", "energy_above_hull_meV_per_atom": 11, "magnetic_order": "none"}, "notes_on_the_results": {"notes": ["The DFT code found the electrons' ground state again for the spectrum, with its own PAW datasets, at the structure that an earlier build had relaxed. The spectrum's ε₁ includes, at each photon energy, the part from the empty bands above those that are summed, and from the atoms' cores where their datasets allow that.", "The free electrons' plasma energy is 3.26 eV (3.3 across c and 3.2 along c). The mean ε₁ first rises through zero at 0.45 eV, but with an ε₂ of 82 that is too damped to count as a plasmon. The lowest zero that is sharp, or has little loss, is the plasmon at 21.71 eV.", "Up to 8 eV, the mean ε₂ of the transitions between bands has a local peak of 38 at 2.3 eV. It is already over 1 at 0.3 eV, the lowest energy that is looked at, so no onset is given. A clear window, in which it stays under 1 just above the plasmon, is looked for only where the plasmon lies under 5 eV.", "At 633 nm, by axis, ε is 15 + 21i across c and 18 + 44i along c. Depending on the polarisation, it reflects 49% across c and 62% along c, a contrast of 12 points by the unrounded values.", "The absorption of a small sphere of it in water has no strong, clear peak between 0.5 and 5 eV, but rises to 54 μm² per μm³ by 5 eV. The sphere's plasmon needs ε₁ near −3.5 and a small ε₂.", "From 2.22 eV to 2.59 eV, ε₁ is negative for one polarisation and positive for another, and that is the widest of several such stretches. But to count as hyperbolic it has to be larger in size than ε₂ in both, and no such range is 0.05 eV wide. Within that stretch it comes nearest at 2.37 eV, where ε is 10 + 33i across c and −13 + 42i along c.", "ε₁ only grazes zero at the plasmon of 21.71 eV, so a small change in ε₁ would remove that crossing. At energies just above the plasmon it stays under 0.04, and it turns negative again at 21.89 eV. Its widest positive stretch after that is from 23.00 eV to the spectrum's end, at 24.00 eV."]}, "run_times": {"this_property": ["r²SCAN single point with independent-particle optics (7 atoms, 486 k-points, 68 empty bands, k·p interpolation between the k-points): 24 s on 16 vCPUs (Intel Xeon)."]}}